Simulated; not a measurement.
{"formula": "Na6(SO4)2ClF", "space_group": "Fm-3m", "property": "Seebeck coefficient against doping and temperature", "of": {"carriers": "electrons"}, "method": {"name": "Boltzmann equation at a constant relaxation time, on HSE06's bands with spin–orbit coupling, as our own script fitted them to its levels and r²SCAN's", "program": "The DFT code and BoltzTraP2 26.3.1", "known_error": "In our only tests with gaps over 1 eV in r²SCAN, on three oxides and TiCoSb, whose gaps reach 2.2 eV, it fell short of all 14 measured coefficients, typically by a third."}, "notes": ["BoltzTraP2 interpolated the bands from 28 k-points that symmetry leaves distinct, and misses further points near the edges by about 1 meV.", "Each mass is that of one parabolic band with as many electrons and the same conductivity or Seebeck coefficient.", "While one sign of carrier conducts, the coefficient depends on how the relaxation time changes with energy, and not on its length. The second set of values has scattering in proportion to the density of states, which in doped crystals missed measurements by more, nearly always falling short, and sometimes had the wrong sign.", "The highest power factor is sought among the dopings of 10¹⁷ to 10²¹ per cm³ that give the coefficient the carriers' own sign, and leave the Fermi level within 0.5 eV of the gap.", "Doping only moves the Fermi level in the static crystal's bands, which is crude at 10²¹ per cm³. Phonon drag and polarons are left out, and whether the crystal can be so doped or so heated isn't calculated.", "The remaining notes are on the crystal's structure and ground state.", "The gap in r²SCAN is typically 20 to 30% too narrow, by our tests."], "caution": "Some of these results are doubtful; see the notes after them.", "values": {"net_doping_per_cm3": [1e+18, 1e+19, 1e+20, 1e+21], "seebeck_coefficient_microvolt_per_K": {"300 K": [-417, -225, -75, null], "600 K": [-506, -310, -133, null], "900 K": [-560, -362, -176, null]}, "seebeck_coefficient_with_scattering_by_density_of_states_microvolt_per_K": {"300 K": [-368, -182, -50, null], "600 K": [-459, -264, -97, null], "900 K": [-511, -314, -134, null]}, "conductivity_over_relaxation_time_1e18_per_ohm_m_s": {"300 K": [0.051, 0.5, 4.9, null], "600 K": [0.05, 0.49, 4.8, null], "900 K": [0.048, 0.48, 4.7, null]}, "fermi_level_above_the_conduction_band_bottom_eV": {"300 K": [-0.06, 0.01, 0.14, null], "600 K": [-0.17, -0.05, 0.12, null], "900 K": [-0.31, -0.13, 0.09, null]}, "conductivity_mass_in_electron_masses": {"300 K": [0.56, 0.56, 0.57, null], "600 K": [0.57, 0.57, 0.58, null], "900 K": [0.58, 0.58, 0.59, null]}, "seebeck_mass_in_electron_masses": {"300 K": [0.55, 0.55, 0.55, null], "600 K": [0.55, 0.55, 0.56, null], "900 K": [0.56, 0.56, 0.56, null]}, "highest_power_factor_over_relaxation_time_1e10_W_per_m_K2_s": {"300 K": 3.1, "600 K": 8.6, "900 K": 15}, "doping_at_that_power_factor_per_cm3": {"300 K": 4e+19, "600 K": 1e+20, "900 K": 2e+20}, "seebeck_coefficient_at_that_power_factor_microvolt_per_K": {"300 K": -130, "600 K": -131, "900 K": -134}, "gap_of_these_bands_eV": 6.72}, "structure": {"cell": {"a": 10.037}, "sites": [["Na", "24e", 0.2782, 0, 0], ["S", "8c", 0.25, 0.25, 0.25], ["Cl", "4a", 0, 0, 0], ["O", "32f", 0.3353, 0.3353, 0.3353], ["F", "4b", 0.5, 0.5, 0.5]], "relaxed_in": "r²SCAN", "starting_structure": "a measured one from the Crystallography Open Database"}, "ground_state": {"method": "r²SCAN", "program": "dft", "energy_above_hull_meV_per_atom": 0, "magnetic_order": "none"}, "notes_on_the_results": {"notes": ["The bands are r²SCAN's, corrected by a fit to HSE06's own levels at 29 k-points. Near the edges the fit misses a point that is left out of it by about 1 meV, on average.", "The bands have a gap of 6.72 eV, against a gap of 5.62 eV in r²SCAN with spin–orbit coupling.", "Within 0.3 eV of their bottom, the conduction bands have minima at Γ (one valley).", "A null Seebeck coefficient at one doping is where the Fermi level would lie over 0.5 eV beyond the gap, which wasn't calculated."]}, "run_times": {"this_property": ["r²SCAN+SOC single point with band energies, 4 runs (18 atoms, 4×4×4 k-mesh): from 7 s (bands at 2 k-points) to 19 s (bands at 42 k-points) on 16 vCPUs (Intel Xeon), summing to 52 s.", "Gaussian-process model of a hybrid's correction to the bands, 3 runs: 1 s each on 4 vCPUs (AMD EPYC), summing to 3 s.", "HSE06+SOC single point with band energies, 2 runs (18 atoms, 16 k-points, light settings): 74 s (bands at 8 k-points) and 2.3 min (bands at 18 k-points) on 16 vCPUs (Intel Xeon).", "BoltzTraP2, band interpolation and Boltzmann transport (18 atoms, 7 bands, 28 irreducible k-points): 4 s on 4 vCPUs (AMD EPYC).", "BoltzTraP2, band interpolation and search for valleys (18 atoms, 7 bands, 28 irreducible k-points): 2 s on 4 vCPUs (AMD EPYC).", "Together these used 71 vCPU-minutes."]}}